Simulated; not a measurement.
{"formula": "Sr4BiTe3", "space_group": "Pm-3m", "property": "electric field gradients and quadrupole couplings", "method": {"name": "r²SCAN+rVV10", "program": "dft", "known_error": "In our tests on 74 crystals, none a known magnet or with a U, 83 quadrupole couplings lay typically 10% from the measured ones, but small ones can be far off, and in four salts with nearly degenerate d orbitals Fe's Mössbauer splittings were mostly 1.6 to 3 times too large."}, "notes": ["The gradients are for atoms at rest. Vzz is the tensor's principal value of largest size. A coupling is the size of eQVzz/h, for the isotope's tabulated quadrupole moment Q (Stone, IAEA, INDC(NDS)-0833, 2021). A site's number counts its element's sites in the structure's order.", "Spin–orbit coupling is left out, which can move the gradients at and beside Bi and Te. In our tests it moved some heavy elements' by next to nothing, and Bi's in Bi₂Se₃ by over half.", "The gradients are those of the magnetic state, whose order, uneven filling of the orbitals or slight distortion can give a site a gradient or an asymmetry that the structure's symmetry forbids. Where it makes a site's atoms differ, the largest is given. An NQR line leaves out the hyperfine field of that order, which would split it."], "caution": "Some of these results are doubtful; see the notes after them.", "values": {"sites": {"Sr1": {"Vzz_1e21_V_per_m2": 0.0}, "Sr2": {"Vzz_1e21_V_per_m2": 0.66, "asymmetry": 0.0, "Vzz_axis": "along ⟨100⟩ (towards a neighbouring Bi)", "isotope": "87Sr", "quadrupole_coupling_size_MHz": 4.86, "highest_NQR_line_MHz": 0.81}, "Bi": {"Vzz_1e21_V_per_m2": 0.0}, "Te": {"Vzz_1e21_V_per_m2": -2.45, "asymmetry": 0.0}}}, "structure": {"cell": {"a": 6.694}, "sites": [["Sr", "1a", 0, 0, 0], ["Sr", "3c", 0, 0.5, 0.5], ["Bi", "1b", 0.5, 0.5, 0.5], ["Te", "3d", 0.5, 0, 0]], "relaxed_in": "r²SCAN+rVV10", "starting_structure": "a calculated one from the Alexandria database"}, "ground_state": {"method": "r²SCAN+rVV10", "program": "dft", "energy_above_hull_meV_per_atom": 105, "magnetic_order": "ferromagnetic", "kind_of_order_is_decided_in_this_method": false}, "notes_on_the_results": {"notes": ["At Te, a coarser mesh of k-points may change the gradient by up to a quarter, or by 0.04 × 10²¹ V/m² where it is small.", "The remaining notes are on the crystal's structure and ground state.", "The magnetic order is undecided, since the lowest states are too close to rank with confidence. DFT often gives a metal weak moments that the real one lacks, so this one's may not be real.", "Spin–orbit coupling takes the ground state's density of states at the Fermi level from 0.55 to 0.36 per eV per atom. So large a change may come from a sharp peak, and is then unreliable."]}, "run_times": {"this_property": ["r²SCAN+rVV10 single point with electric field gradients, 2 runs (8 atoms, spin-polarised): 47 s (1,372 k-points) and 52 s (686 k-points) on 16 vCPUs (Intel Xeon)."]}}